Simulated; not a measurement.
{"material": "amorphous Sc₂O₃ on GaP", "family": "amorphous insulators on silicon, germanium and other cubic channels", "design": {"channel": "GaP", "host": "Sc", "guest": null, "share": 0.2, "nitrogen": 0}, "what": "one periodic stack of amorphous Sc₂O₃ and GaP(001), with two interfaces", "formula": "Ga48Sc50O87P40", "method": "A stack is periodic, with two abrupt interfaces on GaP(001), and has no native oxide, interlayer, hydrogen or fixed charge. Both of the channel's faces end in Ga. The insulator has just enough extra anions to take the electrons of the faces' cut bonds. The insulator was melted and quenched between the faces by the learned potential PET-MAD, with every mass set to 25 u, under restraints that keep the channel whole, its back bonds free of anions, the anions apart and the film unpolarised. Then r²SCAN relaxed it for up to about eight steps at one k-point, with the channel's inner planes held, and lined up the two sides by the potentials at their atoms. The insulator's edges are medians over 6 cells of the glass alone, which PET-MAD quenched and r²SCAN relaxed. They are from PBE0 with 1/ε∞ of exact exchange, in one snapshot of PET-MAD's zero-point and 300 K vibrations. The channel's edges are HSE06's at r²SCAN's lattice, with the valence edge raised as spin–orbit coupling raises r²SCAN's. The code is our DFT code, but for the channel's lattice and spin–orbit shift and the glass's ε∞, which are VASP's.", "check_against_measurements": {"summary": "This method failed its check, against internal photoemission from one group on 12 channels and photoemission from seven groups on silicon. Between channels, a change in the insulator's conduction edge over the channel's valence edge was 0.68 eV off (root mean square), where 0.5 was allowed and predicting no change gives 0.70. A change of insulator was 0.69 eV off for electrons, against 0.64, and 0.87 for holes, against 0.92. Without silica, both were about twice as far off as predicting no change. Against internal photoemission, the conduction edges of insulators other than silica lay 0.5 eV too low on silicon, on average, and 0.5 eV too high on germanium. Barriers for holes were 0.7 eV too high on average, and Al₂O₃'s and HfO₂'s on silicon 0.9 to 2.3 eV too high. Nine of the alloy channels weren't compared, SiGe among them. The channel's gap, which the barrier for electrons subtracts, is unchecked, as are the density, the permittivity and the bonds.", "properties": {}}, "caveats": ["The potential feels no long-range field, and it sets where the ions near the interface end up, and so the interface's dipole. Melting eight pairs again in r²SCAN moved their mean barriers by up to 0.7 eV, and the standard errors leave that out.", "A stack has a gap if r²SCAN gives it over 0.3 eV at its one k-point. The others are averaged in, and the mean is unsound if they are the majority.", "By our own rule, a cell is partly crystallised if its cations' strongest Bragg peak is over half a perfect crystal's. Glassy ones have 0.15 to 0.4 of it, and some lie between.", "The hybrid's gaps of these glasses can miss those of real films by about 2 eV either way. Silica's is 9.9 eV against a measured 8.9 (Afanas'ev and Stesmans, 2000)."], "this_stack": {"electron_barrier_ev": 1.114, "hole_barrier_ev": 2.426, "r2scan_gap_at_one_k_point_ev": 2.223}, "mean_of_all_stacks": {"electron_barrier_ev": 1.302, "hole_barrier_ev": 2.238, "percent_with_a_gap": 100.0}, "partly_crystallised": false, "strongest_bragg_peak_of_the_cations": 0.306, "mean_atom_of_the_channel_faces": {"bonds_to_insulator_anions": 2.0, "bonds_to_insulator_cations": 0.188, "bonds_along_the_face": 0.0, "share_with_under_four_bonds": 0.0}, "largest_force_left_ev_angstrom": 0.103, "quench_ps": 13.8, "structure_from_learned_potential": {"lattice_angstrom": [[10.9, 0.0, 0.0], [0.0, 10.9, 0.0], [0.0, 0.0, 31.363]], "sites_fractional": [["Ga", 0.004, 0.0063, 0.4204], ["Ga", 0.2891, 0.2875, 0.4385], ["Ga", 0.026, 0.5091, 0.4321], ["Ga", 0.2258, 0.7438, 0.4323], ["Ga", 0.5248, 0.0149, 0.4345], ["Ga", 0.7519, 0.2242, 0.4347], ["Ga", 0.5104, 0.5153, 0.443], ["Ga", 0.7737, 0.8024, 0.4441], ["P", 0.1393, 0.3743, 0.3908], ["P", 0.3805, 0.131, 0.395], ["P", 0.1274, 0.8728, 0.3832], ["P", 0.3829, 0.6338, 0.3956], ["P", 0.6341, 0.3802, 0.3984], ["P", 0.8767, 0.1327, 0.3834], ["P", 0.6327, 0.8768, 0.3917], ["P", 0.8714, 0.6311, 0.399], ["Ga", 0.0087, 0.2577, 0.3456], ["Ga", 0.2567, 0.006, 0.347], ["Ga", 0.9929, 0.7447, 0.3475], ["Ga", 0.2595, 0.5075, 0.3485], ["Ga", 0.5067, 0.257, 0.3502], ["Ga", 0.7505, 0.9999, 0.3454], ["Ga", 0.5029, 0.7522, 0.3488], ["Ga", 0.7527, 0.5038, 0.3515], ["P", 0.125, 0.125, 0.3041], ["P", 0.375, 0.375, 0.3041], ["P", 0.125, 0.625, 0.3041], ["P", 0.375, 0.875, 0.3041], ["P", 0.625, 0.125, 0.3041], ["P", 0.875, 0.375, 0.3041], ["P", 0.625, 0.625, 0.3041], ["P", 0.875, 0.875, 0.3041], ["Ga", 0.0, 0.0, 0.2607], ["Ga", 0.25, 0.25, 0.2607], ["Ga", 0.0, 0.5, 0.2607], ["Ga", 0.25, 0.75, 0.2607], ["Ga", 0.5, 0.0, 0.2607], ["Ga", 0.75, 0.25, 0.2607], ["Ga", 0.5, 0.5, 0.2607], ["Ga", 0.75, 0.75, 0.2607], ["P", 0.125, 0.375, 0.2172], ["P", 0.375, 0.125, 0.2172], ["P", 0.125, 0.875, 0.2172], ["P", 0.375, 0.625, 0.2172], ["P", 0.625, 0.375, 0.2172], ["P", 0.875, 0.125, 0.2172], ["P", 0.625, 0.875, 0.2172], ["P", 0.875, 0.625, 0.2172], ["Ga", 0.0, 0.25, 0.1738], ["Ga", 0.25, 0.0, 0.1738], ["Ga", 0.0, 0.75, 0.1738], ["Ga", 0.25, 0.5, 0.1738], ["Ga", 0.5, 0.25, 0.1738], ["Ga", 0.75, 0.0, 0.1738], ["Ga", 0.5, 0.75, 0.1738], ["Ga", 0.75, 0.5, 0.1738], ["P", 0.125, 0.125, 0.1303], ["P", 0.375, 0.375, 0.1303], ["P", 0.125, 0.625, 0.1303], ["P", 0.375, 0.875, 0.1303], ["P", 0.625, 0.125, 0.1303], ["P", 0.875, 0.375, 0.1303], ["P", 0.625, 0.625, 0.1303], ["P", 0.875, 0.875, 0.1303], ["Ga", 0.0054, 0.9948, 0.0853], ["Ga", 0.2503, 0.249, 0.0864], ["Ga", 0.9993, 0.5082, 0.085], ["Ga", 0.2464, 0.7467, 0.083], ["Ga", 0.502, 0.996, 0.0863], ["Ga", 0.7544, 0.2451, 0.0889], ["Ga", 0.5003, 0.5019, 0.0889], ["Ga", 0.7468, 0.7507, 0.0853], ["P", 0.1355, 0.3859, 0.0436], ["P", 0.374, 0.1162, 0.0431], ["P", 0.113, 0.8681, 0.0346], ["P", 0.3846, 0.6199, 0.0416], ["P", 0.6217, 0.3687, 0.0498], ["P", 0.8818, 0.1259, 0.0449], ["P", 0.6239, 0.875, 0.0384], ["P", 0.8686, 0.634, 0.0388], ["Ga", 0.9979, 0.2689, 0.0054], ["Ga", 0.2706, 0.9718, 0.9981], ["Ga", 0.9412, 0.7908, 0.9853], ["Ga", 0.2855, 0.476, 0.9964], ["Ga", 0.5047, 0.2463, 0.004], ["Ga", 0.7411, 0.0238, 0.0006], ["Ga", 0.49, 0.7509, 0.9942], ["Ga", 0.759, 0.473, 0.0067], ["Sc", 0.4219, 0.8404, 0.8105], ["Sc", 0.404, 0.9158, 0.7077], ["O", 0.6755, 0.5883, 0.8766], ["O", 0.7886, 0.6442, 0.5874], ["O", 0.9974, 0.732, 0.5296], ["Sc", 0.8137, 0.0031, 0.6781], ["Sc", 0.052, 0.0443, 0.5861], ["Sc", 0.4574, 0.5764, 0.6996], ["O", 0.4174, 0.1634, 0.8965], ["Sc", 0.3343, 0.67, 0.9113], ["Sc", 0.2673, 0.2228, 0.9318], ["O", 0.9615, 0.6847, 0.9426], ["Sc", 0.3479, 0.3882, 0.5284], ["Sc", 0.5398, 0.3624, 0.6195], ["O", 0.1845, 0.2661, 0.6991], ["O", 0.7968, 0.8251, 0.7002], ["O", 0.1545, 0.1112, 0.7828], ["O", 0.2478, 0.2361, 0.4946], ["O", 0.9682, 0.3054, 0.8286], ["Sc", 0.8657, 0.6095, 0.8982], ["O", 0.2979, 0.7343, 0.6143], ["O", 0.5401, 0.8869, 0.7546], ["Sc", 0.7852, 0.3095, 0.8424], ["Sc", 0.89, 0.811, 0.5746], ["Sc", 0.3027, 0.1544, 0.6617], ["O", 0.6508, 0.1045, 0.4584], ["O", 0.0423, 0.5561, 0.7443], ["O", 0.288, 0.9089, 0.7643], ["Sc", 0.1517, 0.2664, 0.8187], ["O", 0.5356, 0.6857, 0.569], ["Sc", 0.9364, 0.7034, 0.7244], ["Sc", 0.5756, 0.162, 0.6907], ["O", 0.8388, 0.1684, 0.899], ["Sc", 0.47, 0.7927, 0.6174], ["Sc", 0.7435, 0.7274, 0.6459], ["O", 0.4458, 0.9508, 0.4814], ["O", 0.5114, 0.6743, 0.9386], ["O", 0.5825, 0.7548, 0.8237], ["O", 0.9521, 0.3301, 0.6435], ["Sc", 0.5536, 0.4882, 0.9082], ["O", 0.3984, 0.8351, 0.8773], ["Sc", 0.6538, 0.0343, 0.7871], ["O", 0.7911, 0.7032, 0.7745], ["O", 0.2455, 0.9762, 0.6736], ["O", 0.4764, 0.0478, 0.816], ["O", 0.7474, 0.8921, 0.6162], ["Sc", 0.6308, 0.3791, 0.7604], ["Sc", 0.9947, 0.2788, 0.9015], ["O", 0.0109, 0.832, 0.7811], ["O", 0.0912, 0.0745, 0.4652], ["Sc", 0.0838, 0.5697, 0.5219], ["O", 0.5805, 0.7071, 0.6714], ["Sc", 0.6051, 0.7698, 0.8867], ["O", 0.3458, 0.2702, 0.8078], ["Sc", 0.6058, 0.0287, 0.6041], ["O", 0.1664, 0.2521, 0.8801], ["Sc", 0.1621, 0.4467, 0.7067], ["O", 0.7263, 0.3954, 0.6028], ["O", 0.5134, 0.4156, 0.5571], ["Sc", 0.1713, 0.8218, 0.6499], ["O", 0.6633, 0.4588, 0.9576], ["O", 0.7845, 0.9742, 0.8273], ["O", 0.7027, 0.8509, 0.4976], ["O", 0.0309, 0.861, 0.612], ["O", 0.3264, 0.6812, 0.8024], ["Sc", 0.7736, 0.0439, 0.5076], ["O", 0.3512, 0.7362, 0.702], ["O", 0.2819, 0.3561, 0.587], ["O", 0.3925, 0.5316, 0.876], ["O", 0.2633, 0.0478, 0.9458], ["Sc", 0.1056, 0.3411, 0.6012], ["O", 0.843, 0.9291, 0.9636], ["O", 0.1515, 0.1612, 0.6248], ["O", 0.165, 0.4991, 0.6475], ["Sc", 0.7845, 0.9786, 0.8973], ["O", 0.2209, 0.8546, 0.476], ["Sc", 0.293, 0.5463, 0.6053], ["O", 0.4678, 0.1963, 0.6334], ["Sc", 0.6592, 0.5896, 0.811], ["O", 0.6554, 0.2217, 0.8022], ["Sc", 0.4246, 0.9849, 0.9148], ["O", 0.8622, 0.3504, 0.9831], ["Sc", 0.0519, 0.886, 0.5023], ["Sc", 0.096, 0.9603, 0.7492], ["Sc", 0.7353, 0.2904, 0.9378], ["Sc", 0.2716, 0.0292, 0.493], ["O", 0.7825, 0.4435, 0.7956], ["Sc", 0.6511, 0.7565, 0.7346], ["Sc", 0.0284, 0.1815, 0.6744], ["O", 0.0144, 0.488, 0.5753], ["O", 0.5284, 0.4411, 0.8091], ["Sc", 0.2288, 0.6994, 0.7488], ["O", 0.3962, 0.4014, 0.4629], ["O", 0.2479, 0.5735, 0.9518], ["O", 0.259, 0.547, 0.5384], ["O", 0.5011, 0.9172, 0.5685], ["O", 0.7004, 0.0708, 0.7267], ["O", 1.0, 0.2225, 0.56], ["O", 0.9446, 0.6307, 0.8416], ["Sc", 0.9839, 0.4922, 0.8037], ["O", 0.8668, 0.4135, 0.8957], ["O", 0.7099, 0.1216, 0.5598], ["Sc", 0.3457, 0.4957, 0.8115], ["O", 0.7972, 0.7953, 0.8835], ["O", 0.4097, 0.1129, 0.7183], ["O", 0.9067, 0.9056, 0.4558], ["O", 0.6409, 0.1587, 0.9753], ["O", 0.6245, 0.3228, 0.8847], ["O", 0.0974, 0.7832, 0.707], ["Sc", 0.8731, 0.8033, 0.8203], ["Sc", 0.8809, 0.4982, 0.6198], ["O", 0.1639, 0.4491, 0.8102], ["O", 0.5821, 0.6013, 0.4877], ["Sc", 0.8204, 0.221, 0.6014], ["O", 0.9222, 0.0876, 0.6313], ["O", 0.5078, 0.9487, 0.6551], ["O", 0.1742, 0.9913, 0.5421], ["O", 0.9707, 0.0467, 0.7126], ["O", 0.6103, 0.9485, 0.9085], ["O", 0.8564, 0.2017, 0.4814], ["O", 0.4425, 0.5033, 0.6415], ["O", 0.3075, 0.5201, 0.7363], ["O", 0.7043, 0.1418, 0.6455], ["O", 0.084, 0.2415, 0.9561], ["Sc", 0.0303, 0.2399, 0.4977], ["Sc", 0.3365, 0.1047, 0.7766], ["O", 0.8716, 0.6105, 0.6708], ["Sc", 0.5317, 0.8135, 0.5177], ["O", 0.5921, 0.5796, 0.7459], ["Sc", 0.6347, 0.5518, 0.5493], ["O", 0.1243, 0.6281, 0.4567], ["O", 0.5813, 0.3415, 0.7012], ["O", 0.3852, 0.8664, 0.9706], ["Sc", 0.4966, 0.2321, 0.844], ["O", 0.9205, 0.9701, 0.5416], ["O", 0.3834, 0.3405, 0.9719], ["O", 0.0197, 0.4231, 0.4841]]}, "structure_after_r2scan": {"lattice_angstrom": [[10.9, 0.0, 0.0], [0.0, 10.9, 0.0], [0.0, 0.0, 31.363]], "sites_fractional": [["Ga", 0.9965, 0.003, 0.4208], ["Ga", 0.2827, 0.283, 0.437], ["Ga", 0.0215, 0.5057, 0.4321], ["Ga", 0.22, 0.7415, 0.4333], ["Ga", 0.5172, 0.0098, 0.4355], ["Ga", 0.7453, 0.2209, 0.435], ["Ga", 0.5048, 0.5119, 0.4427], ["Ga", 0.7665, 0.798, 0.4449], ["P", 0.1352, 0.373, 0.3901], ["P", 0.3776, 0.1283, 0.3946], ["P", 0.1239, 0.8715, 0.3839], ["P", 0.3789, 0.6335, 0.3958], ["P", 0.6307, 0.3783, 0.3985], ["P", 0.8724, 0.1321, 0.3836], ["P", 0.6282, 0.8747, 0.3921], ["P", 0.8682, 0.6297, 0.3992], ["Ga", 0.006, 0.2555, 0.3455], ["Ga", 0.2541, 0.0037, 0.3472], ["Ga", 0.9913, 0.7431, 0.3476], ["Ga", 0.2575, 0.5063, 0.3486], ["Ga", 0.505, 0.255, 0.3503], ["Ga", 0.7476, 0.9974, 0.3458], ["Ga", 0.5006, 0.7502, 0.3487], ["Ga", 0.7508, 0.502, 0.3513], ["P", 0.125, 0.125, 0.3041], ["P", 0.375, 0.375, 0.3041], ["P", 0.125, 0.625, 0.3041], ["P", 0.375, 0.875, 0.3041], ["P", 0.625, 0.125, 0.3041], ["P", 0.875, 0.375, 0.3041], ["P", 0.625, 0.625, 0.3041], ["P", 0.875, 0.875, 0.3041], ["Ga", 0.0, 0.0, 0.2607], ["Ga", 0.25, 0.25, 0.2607], ["Ga", 0.0, 0.5, 0.2607], ["Ga", 0.25, 0.75, 0.2607], ["Ga", 0.5, 0.0, 0.2607], ["Ga", 0.75, 0.25, 0.2607], ["Ga", 0.5, 0.5, 0.2607], ["Ga", 0.75, 0.75, 0.2607], ["P", 0.125, 0.375, 0.2172], ["P", 0.375, 0.125, 0.2172], ["P", 0.125, 0.875, 0.2172], ["P", 0.375, 0.625, 0.2172], ["P", 0.625, 0.375, 0.2172], ["P", 0.875, 0.125, 0.2172], ["P", 0.625, 0.875, 0.2172], ["P", 0.875, 0.625, 0.2172], ["Ga", 0.0, 0.25, 0.1738], ["Ga", 0.25, 0.0, 0.1738], ["Ga", 0.0, 0.75, 0.1738], ["Ga", 0.25, 0.5, 0.1738], ["Ga", 0.5, 0.25, 0.1738], ["Ga", 0.75, 0.0, 0.1738], ["Ga", 0.5, 0.75, 0.1738], ["Ga", 0.75, 0.5, 0.1738], ["P", 0.125, 0.125, 0.1303], ["P", 0.375, 0.375, 0.1303], ["P", 0.125, 0.625, 0.1303], ["P", 0.375, 0.875, 0.1303], ["P", 0.625, 0.125, 0.1303], ["P", 0.875, 0.375, 0.1303], ["P", 0.625, 0.625, 0.1303], ["P", 0.875, 0.875, 0.1303], ["Ga", 0.0041, 0.9948, 0.0851], ["Ga", 0.2493, 0.2494, 0.0867], ["Ga", 0.9982, 0.5085, 0.085], ["Ga", 0.2445, 0.7474, 0.0829], ["Ga", 0.5007, 0.9963, 0.0863], ["Ga", 0.7534, 0.2454, 0.0887], ["Ga", 0.4993, 0.5023, 0.089], ["Ga", 0.7457, 0.7515, 0.0855], ["P", 0.1326, 0.3843, 0.0439], ["P", 0.3709, 0.1159, 0.0435], ["P", 0.1088, 0.8655, 0.0347], ["P", 0.3803, 0.6178, 0.0421], ["P", 0.6178, 0.3673, 0.0501], ["P", 0.8788, 0.1246, 0.0445], ["P", 0.6201, 0.8727, 0.0388], ["P", 0.8651, 0.6323, 0.0391], ["Ga", 0.9936, 0.2692, 0.0052], ["Ga", 0.2659, 0.9714, 0.9991], ["Ga", 0.934, 0.7861, 0.9854], ["Ga", 0.2806, 0.4744, 0.9966], ["Ga", 0.5003, 0.2454, 0.0038], ["Ga", 0.7364, 0.0212, 0.0008], ["Ga", 0.4833, 0.7484, 0.9944], ["Ga", 0.7537, 0.472, 0.0066], ["Sc", 0.4161, 0.832, 0.8123], ["Sc", 0.4032, 0.9098, 0.708], ["O", 0.665, 0.581, 0.8778], ["O", 0.7805, 0.6385, 0.5856], ["O", 0.9875, 0.7294, 0.5286], ["Sc", 0.7984, 0.9967, 0.6789], ["Sc", 0.0371, 0.0408, 0.5864], ["Sc", 0.4621, 0.5408, 0.6987], ["O", 0.4098, 0.1584, 0.8976], ["Sc", 0.3253, 0.6632, 0.9112], ["Sc", 0.2594, 0.2201, 0.9316], ["O", 0.9492, 0.6779, 0.9431], ["Sc", 0.3332, 0.3858, 0.5253], ["Sc", 0.5128, 0.3478, 0.6108], ["O", 0.1625, 0.2554, 0.7037], ["O", 0.7851, 0.8169, 0.7004], ["O", 0.1448, 0.0936, 0.784], ["O", 0.2389, 0.2326, 0.493], ["O", 0.9581, 0.2933, 0.829], ["Sc", 0.8543, 0.6019, 0.8983], ["O", 0.2857, 0.7222, 0.6184], ["O", 0.5383, 0.8798, 0.7558], ["Sc", 0.7752, 0.2963, 0.8439], ["Sc", 0.8773, 0.806, 0.5726], ["Sc", 0.284, 0.147, 0.6659], ["O", 0.6433, 0.1015, 0.4582], ["O", 0.0118, 0.534, 0.7436], ["O", 0.283, 0.8944, 0.7639], ["Sc", 0.1404, 0.2552, 0.8174], ["O", 0.5234, 0.6702, 0.569], ["Sc", 0.9294, 0.6945, 0.725], ["Sc", 0.5608, 0.1676, 0.6906], ["O", 0.831, 0.1613, 0.8996], ["Sc", 0.4631, 0.7691, 0.6199], ["Sc", 0.7422, 0.7196, 0.6455], ["O", 0.4404, 0.9469, 0.4831], ["O", 0.5007, 0.6677, 0.9393], ["O", 0.5742, 0.748, 0.8261], ["O", 0.9337, 0.3246, 0.6419], ["Sc", 0.5435, 0.479, 0.9089], ["O", 0.3879, 0.8286, 0.8784], ["Sc", 0.6427, 0.0259, 0.7867], ["O", 0.7752, 0.6943, 0.7742], ["O", 0.2383, 0.9652, 0.6754], ["O", 0.4656, 0.0372, 0.8174], ["O", 0.7409, 0.8854, 0.6158], ["Sc", 0.6194, 0.3709, 0.7641], ["Sc", 0.9878, 0.2714, 0.9004], ["O", 0.9895, 0.8258, 0.7777], ["O", 0.0829, 0.0681, 0.4664], ["Sc", 0.0738, 0.5671, 0.5216], ["O", 0.5845, 0.6749, 0.6694], ["Sc", 0.5966, 0.7626, 0.8888], ["O", 0.3347, 0.2586, 0.8079], ["Sc", 0.5994, 0.0094, 0.6043], ["O", 0.1587, 0.2424, 0.8789], ["Sc", 0.1466, 0.438, 0.7094], ["O", 0.7077, 0.3906, 0.5995], ["O", 0.502, 0.4027, 0.5505], ["Sc", 0.157, 0.8174, 0.6492], ["O", 0.6564, 0.4546, 0.9578], ["O", 0.7707, 0.9669, 0.8279], ["O", 0.6952, 0.8448, 0.4989], ["O", 0.0169, 0.8574, 0.6118], ["O", 0.3232, 0.6703, 0.8033], ["Sc", 0.7641, 0.0386, 0.5068], ["O", 0.3775, 0.7246, 0.7045], ["O", 0.2739, 0.3472, 0.5848], ["O", 0.3791, 0.5202, 0.8776], ["O", 0.2546, 0.0456, 0.9467], ["Sc", 0.0958, 0.3327, 0.6013], ["O", 0.8363, 0.9247, 0.9638], ["O", 0.1352, 0.1556, 0.6276], ["O", 0.1559, 0.476, 0.6485], ["Sc", 0.7749, 0.971, 0.8979], ["O", 0.2147, 0.8506, 0.4777], ["Sc", 0.2766, 0.5363, 0.6054], ["O", 0.445, 0.1898, 0.6365], ["Sc", 0.649, 0.5831, 0.8121], ["O", 0.6436, 0.2127, 0.8039], ["Sc", 0.4158, 0.9799, 0.9156], ["O", 0.8569, 0.3499, 0.984], ["Sc", 0.044, 0.8853, 0.5023], ["Sc", 0.0876, 0.9484, 0.7477], ["Sc", 0.731, 0.2869, 0.9386], ["Sc", 0.2648, 0.0254, 0.4939], ["O", 0.7709, 0.434, 0.7985], ["Sc", 0.6361, 0.7415, 0.7325], ["Sc", 0.0082, 0.179, 0.675], ["O", 0.0103, 0.4836, 0.5758], ["O", 0.5161, 0.4295, 0.8123], ["Sc", 0.246, 0.6952, 0.746], ["O", 0.3863, 0.4004, 0.461], ["O", 0.2383, 0.5757, 0.9537], ["O", 0.2484, 0.5448, 0.5387], ["O", 0.4911, 0.8988, 0.5708], ["O", 0.6877, 0.0746, 0.7262], ["O", 0.9909, 0.2173, 0.56], ["O", 0.9312, 0.6241, 0.8411], ["Sc", 0.9687, 0.4811, 0.8042], ["O", 0.8583, 0.4053, 0.8956], ["O", 0.6969, 0.1104, 0.5598], ["Sc", 0.3336, 0.4857, 0.813], ["O", 0.7869, 0.7884, 0.8844], ["O", 0.4015, 0.1043, 0.7195], ["O", 0.8969, 0.9043, 0.4562], ["O", 0.637, 0.1563, 0.9763], ["O", 0.6168, 0.3147, 0.8861], ["O", 0.1009, 0.7638, 0.7075], ["Sc", 0.8578, 0.7958, 0.8196], ["Sc", 0.8696, 0.492, 0.6176], ["O", 0.1524, 0.4385, 0.8081], ["O", 0.5769, 0.5971, 0.4876], ["Sc", 0.8023, 0.2156, 0.6009], ["O", 0.9044, 0.0838, 0.6316], ["O", 0.5098, 0.9263, 0.6565], ["O", 0.1639, 0.9905, 0.5431], ["O", 0.9607, 0.0345, 0.7112], ["O", 0.6011, 0.9416, 0.9103], ["O", 0.8484, 0.1977, 0.482], ["O", 0.4326, 0.4915, 0.6373], ["O", 0.2996, 0.5111, 0.7344], ["O", 0.6851, 0.1385, 0.6446], ["O", 0.0786, 0.2443, 0.9556], ["Sc", 0.0232, 0.2348, 0.4975], ["Sc", 0.3263, 0.092, 0.7778], ["O", 0.8736, 0.6074, 0.668], ["Sc", 0.5229, 0.8027, 0.5185], ["O", 0.5821, 0.5657, 0.7489], ["Sc", 0.6274, 0.5408, 0.5488], ["O", 0.1199, 0.6238, 0.4569], ["O", 0.5532, 0.3463, 0.7056], ["O", 0.3827, 0.8682, 0.9721], ["Sc", 0.486, 0.225, 0.8446], ["O", 0.911, 0.967, 0.5415], ["O", 0.3778, 0.3392, 0.9718], ["O", 0.0117, 0.4191, 0.484]]}, "definitions": "The barrier for holes is the channel's valence edge less the insulator's, and that for electrons is the insulator's conduction edge less the channel's. By our own rule, the glass's valence edge passes over one filled level for every 20 anions, which in oxides usually puts it 0.2 to 0.7 eV under the highest, and with nitrogen can put it further. Its conduction edge passes over up to as many empty levels that are spread over fewer than ten atoms.", "run_times": ["r²SCAN and HSE06 on the channel's crystal in our DFT code (8 atoms): 15 s on 16 vCPUs (AMD EPYC).", "melt, quench and vibrations of the glass with PET-MAD, 6 runs (105 atoms): 959 to 2,937 s each on 4 vCPUs (AMD EPYC, Intel Xeon).", "r²SCAN relaxation of the glass in our DFT code, 6 runs (105 atoms): 75 to 466 s each on 16 vCPUs (AMD EPYC, Intel Xeon).", "levels of the glass in our DFT code, once with HSE06 and twice with dielectric-dependent PBE0, 6 runs (105 atoms): 253 to 497 s each on 16 vCPUs (AMD EPYC).", "melt and quench of the insulator on the channel with PET-MAD, 10 runs (225 atoms): 481 to 1,650 s each on 16 vCPUs (AMD EPYC, Intel Xeon).", "r²SCAN relaxation of the stack in our DFT code, 10 runs (225 atoms): 153 to 528 s each on 16 vCPUs (Intel Xeon)."]}